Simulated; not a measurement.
{"formula": "Y3Pd5Ga6", "space_group": "Pmmn", "property": "plasma frequency and Fermi velocity", "method": {"name": "r²SCAN", "program": "The DFT code and BoltzTraP2 26.3.1", "known_error": "In our tests on 28 metals, its plasma frequencies missed the measured ones by 13% in the median and were mostly too high, most of all in the magnets Fe and FeSn, at 1.7 and 2.6 times the measured."}, "notes": ["BoltzTraP2 interpolated the bands from 3476 irreducible k-points. The sums over the Fermi surface are at 300 K, without spin–orbit coupling. The plasma frequency is Drude's, unscreened. All electrons are taken to have one mean free path λ, which isn't calculated. Correlations that make electrons heavier are left out."], "structure": {"origin_choice": 2, "cell": {"a": 4.278, "b": 12.707, "c": 9.231}, "sites": [["Y", "2a", 0.25, 0.25, 0.2461], ["Y", "4e", 0.25, 0.552, 0.2522], ["Pd", "2a", 0.25, 0.25, 0.7097], ["Pd", "4e", 0.25, 0.1336, 0.9677], ["Pd", "4e", 0.25, 0.5922, 0.6316], ["Ga", "2b", 0.25, 0.75, 0.0782], ["Ga", "2b", 0.25, 0.75, 0.4608], ["Ga", "4e", 0.25, 0.0988, 0.5195], ["Ga", "4e", 0.25, 0.5719, 0.9079]], "relaxed_in": "r²SCAN", "starting_structure": "a calculated one from the Alexandria database"}, "values": {"plasma_frequency_eV": 3.45, "rms_fermi_velocity_1e5_m_per_s": 4.19, "resistivity_times_mean_free_path_1e-16_ohm_m2": 19.0, "lowest_plasma_frequency_eV": 2.03, "highest_plasma_frequency_eV": 4.66, "resistivity_times_mean_free_path_along_best_axis_1e-16_ohm_m2": 11.0, "resistivity_times_mean_free_path_along_worst_axis_1e-16_ohm_m2": 48.4}, "ground_state": {"method": "r²SCAN", "program": "dft", "energy_above_hull_meV_per_atom": 8, "magnetic_order": "none"}, "notes_on_the_results": {"notes": ["The plasma frequency is 4.66 eV along a, 3.14 along b and 2.03 along c, with a root mean square of 3.45. On their own k-mesh, these sums have 0.46 states per eV and atom at the Fermi level.", "The resistivity times λ is 11.0 × 10⁻¹⁶ Ω m² along a, 21.3 along b and 48.4 along c, with a harmonic mean of 19.0."]}, "run_times": {"this_property": ["r²SCAN single point with band energies, 18 runs (28 atoms, 135 k-points): from 55 s (bands at 40 k-points) to 4.5 min (bands at 320 k-points) on 16 vCPUs (Intel Xeon), summing to 49 min.", "BoltzTraP2, band interpolation and Boltzmann transport, 5 runs (28 atoms): from 3 s (17 bands, 192 irreducible k-points) to 14 s (17 bands, 1,293 irreducible k-points) on 4 vCPUs (Intel Xeon), summing to 30 s.", "BoltzTraP2, band interpolation and Boltzmann transport (28 atoms, 17 bands, 3,476 irreducible k-points): 49 s on 32 vCPUs (Intel Xeon).", "Together these used 13 vCPU-hours."]}}